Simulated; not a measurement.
{"formula": "AgFeV2O7", "space_group": "P-1", "property": "lattice thermal conductivity", "of": {"temperature_K": 600}, "method": {"name": "the phonons' Boltzmann equation with three-phonon, four-phonon and isotope scattering but none by spins, and wave-like tunnelling between branches, on forces from r²SCAN+U", "program": "The DFT code, phono3py 4.13 and FourPhonon 1.3, with our own scripts for the force constants", "known_error": "In our tests near 300 K, some in PBEsol, crystals that were too anharmonic for this method or had imaginary modes came out at 0.3 to 4 times the measured value."}, "notes": ["The forces are those of the antiferromagnetic state that was calculated, at 0 K. Heat that the spins carry is left out, and so is their scattering of phonons. That scattering would lower the lattice's part, above all where the spins are disordered. In our test at 300 K, MnF₂, MnO and MnTe, and NiO and Fe₂O₃ with a U, came out at 0.7 to 1.4 times their measured conductivities, but Cr₂O₃ at 3.4 times.", "Wavevectors q are in the reciprocal axes of the conventional cell.", "The remaining notes are on the crystal's structure and ground state.", "In our tests on oxides, the gap in r²SCAN with a U missed measured ones by 0.5 eV on average, and was about as often too wide as too narrow.", "r²SCAN+U can choose the wrong magnetic order, or give one to a crystal that really has none."], "caution": "Some of these results are doubtful; see the notes after them.", "values": {"conductivity_W_per_m_K": null}, "structure": {"cell": {"a": 5.617, "b": 7.456, "c": 7.65, "alpha": 64.89, "beta": 89.55, "gamma": 78.83}, "sites": [["Ag", "2i", 0.1682, 0.3363, 0.4601], ["Fe", "2i", 0.1756, 0.3182, 0.9756], ["V", "2i", 0.2975, 0.7817, 0.2467], ["V", "2i", 0.3053, 0.7767, 0.7127], ["O", "2i", 0.08, 0.6544, 0.2271], ["O", "2i", 0.1018, 0.635, 0.8605], ["O", "2i", 0.2087, 0.0156, 0.6609], ["O", "2i", 0.2238, 0.0241, 0.0899], ["O", "2i", 0.3215, 0.7516, 0.4894], ["O", "2i", 0.4114, 0.3013, 0.1749], ["O", "2i", 0.4287, 0.329, 0.794]], "relaxed_in": "r²SCAN+U (U = 2.5 eV on Fe and 1 eV on V)", "starting_structure": "a measured one from the Crystallography Open Database"}, "ground_state": {"method": "r²SCAN+U", "program": "dft", "energy_above_hull_meV_per_atom": 0, "magnetic_order": "antiferromagnetic"}, "notes_on_the_results": {"notes": ["The conductivity isn't settled, since at 600 K the calculated widths of its phonons are on average 10.5% of their frequencies, and we trust this perturbation theory only up to 8%. Without four-phonon scattering, whose calculated rates are unsure once they are so high, the mean width would be 6.2%. The fitted force constants give no imaginary phonon.", "The solution itself came to 1.30 W/(m K), as a mean over directions. That and the figures below may be far off, and count as no values. In our tests, crystals that were too anharmonic mostly came out at 0.4 to 0.9 times their measured conductivities, but CuI at 4 times. The force constants were fitted to the forces in 70 randomly displaced supercells, with Born charges found by perturbation theory with PBEsol+U, on the crystal as relaxed in that, with a U of 3.5 eV on Fe and 2.4 eV on V.", "By direction, the solution came to 1.22 W/(m K) along a, 1.28 along b and 1.37 along c, and its principal values are 1.21, 1.29 and 1.40. The lowest lies 15° from a.", "The heat capacity is 2.94 MJ/(m³ K). In displacements as large as classical thermal motion's, the cubic forces are 22% of the harmonic ones. The strongest bonds set that figure, which says little of a loosely held atom. Over all the modes, most of which carry little heat, the phonons' widths are on average 10.5% of their frequencies, and would be 6.2% without four-phonon scattering. Four-phonon collisions make 39% of the scattering of those that carry the heat.", "Half of the heat is carried by phonons below 106 cm⁻¹, and nine tenths below 762, in a spectrum that reaches 1021 and whose widest gap runs from 494 to 661. Half is carried by free paths of over 0.65 nm, in modes that hold 5.2% of the heat capacity. Half is carried by phonons that are faster than 1.9 km/s, and half by those that live longer than 0.35 ps. These medians follow whichever modes still carry the heat, so more scattering can raise them.", "By frequency, in steps of 100 cm⁻¹ from zero, the shares of the heat are 49, 20, 10, 6, 3, 0, 1, 4 and 4%, with 4% above 900. By branch, counted from the lowest at each wavevector, the first 6 carry 11, 17, 6, 4, 3 and 2%, and the other 60 together 58%.", "These are the 8 modes with the largest shares of the heat on this mesh of 315 wavevectors, each with its number of equivalent wavevectors, its frequency, speed and lifetime, and their joint share: branch 2 at q = (0, 1/7, 0), ×2, 18 cm⁻¹, 2.5 km/s, 10 ps, 2.0%; branch 2 at q = (0, 1/7, 1/5), ×2, 28 cm⁻¹, 2.8 km/s, 6.0 ps, 2.0%; branch 2 at q = (1/9, 1/7, 0), ×2, 31 cm⁻¹, 3.3 km/s, 5.5 ps, 1.9%; branch 1 at q = (1/9, 0, 0), ×2, 15 cm⁻¹, 2.6 km/s, 9.2 ps, 1.9%; branch 1 at q = (0, 1/7, 1/5), ×2, 24 cm⁻¹, 2.9 km/s, 4.7 ps, 1.7%; branch 1 at q = (0, 1/7, 0), ×2, 14 cm⁻¹, 2.0 km/s, 11 ps, 1.4%; branch 2 at q = (1/9, 0, 0), ×2, 20 cm⁻¹, 2.8 km/s, 5.6 ps, 1.4%; branch 2 at q = (0, 0, 1/5), ×2, 32 cm⁻¹, 3.0 km/s, 3.5 ps, 1.3%. The modes nearest Γ also stand for the longer waves that the mesh misses, so their shares, and those of the lowest frequencies, depend on the mesh. The four-phonon rates are sampled at random, so the lifetime and share of a mode that is scattered mostly that way can be far off.", "It would be 30% higher without four-phonon scattering, the same with one isotope of each element, and the same by relaxation times, which treat every collision as resisting the flow. Tunnelling between modes gives 65% of it, or 0.84 W/(m K), which is left out of the shares of the heat above. Our own correction for the longest sound waves, which phono3py's mesh samples poorly, gives 3% of the conductivity. In grains of 100 nm, whose walls scatter every phonon, it is 1.28 W/(m K), or 98% as much. That includes 0.84 W/(m K) of tunnelling, which was calculated again with the walls' scattering added to the modes' widths. Of the heat in those grains, tunnelling aside, half is carried below 116 cm⁻¹ and nine tenths below 772, and the lowest three branches carry 31%. With tunnelling, the conductivity within such a grain is 1.20 W/(m K) along a, 1.25 along b and 1.36 along c. Tunnelling isn't calculated again for the mean values without four-phonon scattering and with one isotope of each element, but is held at 0.84 W/(m K).", "By the fitted force constants, the lowest optical mode at Γ is 48 cm⁻¹, moving the atoms mostly along c, with 70% of its kinetic energy on Ag, 14% on O and 12% on V; and the lowest mode of the waves that double the cell, at q = (0, 1/2, 0), is 34 cm⁻¹, moving the atoms mostly along c, with 86% of its kinetic energy on Ag. Under 40 cm⁻¹ the fit can be off by tens of cm⁻¹, and can hide a weak instability. A mode can be low because its atoms are heavy, so these shares needn't show which atom is held most loosely.", "At 600 K its phonons are strongly damped. Heat then also shifts their frequencies, which is left out, and can change the value by a third or more.", "A separate calculation of its harmonic spectrum, by frozen waves, found no imaginary mode at its own wavevectors."]}, "run_times": {"this_property": ["Drawing of randomly displaced supercells: 6 s on 4 vCPUs (AMD EPYC).", "r²SCAN+U single point, 74 runs (spin-polarised): from 50 s (132 atoms, 3 k-points) to 5.5 min (220 atoms, 2×2×2 k-mesh) on 16 vCPUs, summing to 2.7 h.", "PBEsol+U single point, 2 runs (44 atoms, spin-polarised): 16 s (18 k-points) and 45 s (72 k-points) on 16 vCPUs (AMD EPYC).", "PBEsol+U relaxation (44 atoms, 18 k-points, spin-polarised, 8 steps): 42 s on 16 vCPUs (AMD EPYC).", "PBEsol+U single point with band energies, 3 runs (44 atoms, 72 k-points, spin-polarised): from 78 s (bands at 60 k-points) to 87 s (bands at 78 k-points) on 16 vCPUs (AMD EPYC), summing to 4.1 min.", "PBEsol+U DFPT permittivity and Born charges with their ground state (44 atoms, 48 k-points, further k-points of its own for the field's response, spin-polarised): 7.1 min on 16 vCPUs (AMD EPYC).", "phono3py and FourPhonon, phonon Boltzmann transport with three-phonon scattering and randomly sampled four-phonon processes, after a fit of force constants to given forces (22 atoms, 315 three-phonon q-points): 17 min on 16 vCPUs (AMD EPYC).", "Together these used 52 vCPU-hours."]}}